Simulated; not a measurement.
{"formula": "YScO2Se", "space_group": "P2_1/m", "property": "infrared spectrum", "method": {"name": "r²SCAN, from the harmonic vibrations at Γ and the Born charges", "program": "dft", "known_error": "In our tests of r²SCAN on 200 measured infrared and Raman lines of 41 crystals, half of the frequencies were within 1.6% and nine in ten within 7%, soft ones worst, but no intensity was compared with a measurement."}, "notes": ["By symmetry, the optical modes are 10Ag + 5Bg, seen in Raman spectra alone; and 4Au + 8Bu, seen in infrared spectra alone.", "Only a few kinds of bond are examined in naming a mode's motion, so it may also stretch others.", "The lines are at their harmonic, transverse frequencies. Stability away from Γ wasn't calculated. Intensities are areas, averaged over directions and for a mole of the formula as it's written. A relative one has the largest as 100, and is null where symmetry forbids the line. Brackets give the direction of the field that is absorbed. Only the main shares of the kinetic energy are given.", "The remaining notes are on the crystal's structure and ground state.", "The gap in r²SCAN is typically 20 to 30% too narrow, by our tests."], "structure": {"cell": {"a": 6.378, "b": 3.935, "c": 7.322, "beta": 110.66}, "sites": [["Y", "2e", 0.1879, 0.25, 0.4343], ["Sc", "2e", 0.1562, 0.25, 0.9269], ["O", "2e", 0.9691, 0.25, 0.1038], ["O", "2e", 0.9861, 0.25, 0.6333], ["Se", "2e", 0.5328, 0.25, 0.2551]], "relaxed_in": "r²SCAN", "starting_structure": "a calculated one from the Alexandria database"}, "values": {"infrared_active_lines": 12, "strongest_line_cm-1": 382, "its_intensity_km_per_mol": 1444, "total_intensity_km_per_mol": 4466, "highest_polar_longitudinal_frequency_cm-1": 619, "lines": [{"frequency_cm-1": 77, "symmetry": "Au (∥ b)", "relative_intensity": 5, "raman_active": false, "kinetic_energy": "Se 65%, Sc 19%"}, {"frequency_cm-1": 80, "symmetry": "Bg", "relative_intensity": null, "raman_active": true, "kinetic_energy": "Se 98%"}, {"frequency_cm-1": 95, "symmetry": "Bu (⊥ b)", "relative_intensity": 9, "raman_active": false, "kinetic_energy": "Se 48%, Sc 36%"}, {"frequency_cm-1": 112, "symmetry": "Ag", "relative_intensity": null, "raman_active": true, "kinetic_energy": "Se 56%, Y 28%"}, {"frequency_cm-1": 133, "symmetry": "Ag", "relative_intensity": null, "raman_active": true, "kinetic_energy": "Se 55%, Y 37%"}, {"frequency_cm-1": 150, "symmetry": "Bu (⊥ b)", "relative_intensity": 4, "raman_active": false, "kinetic_energy": "Y 53%, Se 26%"}, {"frequency_cm-1": 159, "symmetry": "Bg", "relative_intensity": null, "raman_active": true, "kinetic_energy": "Y 85%"}, {"frequency_cm-1": 160, "symmetry": "Au (∥ b)", "relative_intensity": 0, "raman_active": false, "kinetic_energy": "Sc 47%, Y 46%"}, {"frequency_cm-1": 171, "symmetry": "Ag", "relative_intensity": null, "raman_active": true, "kinetic_energy": "Se 69%, Y 29%"}, {"frequency_cm-1": 193, "symmetry": "Bu (⊥ b)", "relative_intensity": 15, "raman_active": false, "kinetic_energy": "Se 55%, Sc 21%, Y 20%"}, {"frequency_cm-1": 203, "symmetry": "Ag", "relative_intensity": null, "raman_active": true, "kinetic_energy": "Y 60%, Sc 23%"}, {"frequency_cm-1": 204, "symmetry": "Bg", "relative_intensity": null, "raman_active": true, "kinetic_energy": "Sc 88%"}, {"frequency_cm-1": 278, "symmetry": "Ag", "relative_intensity": null, "raman_active": true, "kinetic_energy": "Sc 49%, Y 28%, O 22%"}, {"frequency_cm-1": 280, "symmetry": "Bu (⊥ b)", "relative_intensity": 13, "raman_active": false, "kinetic_energy": "O 39%, Y 35%, Sc 24%"}, {"frequency_cm-1": 326, "symmetry": "Ag", "relative_intensity": null, "raman_active": true, "kinetic_energy": "Sc 67%, O 16%, Y 15%"}, {"frequency_cm-1": 331, "symmetry": "Ag", "relative_intensity": null, "raman_active": true, "kinetic_energy": "O 74%, Sc 23%"}, {"frequency_cm-1": 382, "symmetry": "Au (∥ b)", "relative_intensity": 100, "raman_active": false, "kinetic_energy": "O 79%, Sc 15%", "motion": "stretches Sc–O"}, {"frequency_cm-1": 385, "symmetry": "Bu (⊥ b)", "relative_intensity": 22, "raman_active": false, "kinetic_energy": "O 67%, Sc 26%"}, {"frequency_cm-1": 392, "symmetry": "Ag", "relative_intensity": null, "raman_active": true, "kinetic_energy": "O 86%"}, {"frequency_cm-1": 440, "symmetry": "Bu (⊥ b)", "relative_intensity": 61, "raman_active": false, "kinetic_energy": "O 85%", "motion": "stretches Sc–O"}, {"frequency_cm-1": 470, "symmetry": "Bu (⊥ b)", "relative_intensity": 61, "raman_active": false, "kinetic_energy": "O 73%, Sc 23%"}, {"frequency_cm-1": 480, "symmetry": "Bg", "relative_intensity": null, "raman_active": true, "kinetic_energy": "O 96%"}, {"frequency_cm-1": 483, "symmetry": "Au (∥ b)", "relative_intensity": 3, "raman_active": false, "kinetic_energy": "O 96%"}, {"frequency_cm-1": 522, "symmetry": "Ag", "relative_intensity": null, "raman_active": true, "kinetic_energy": "O 98%", "motion": "stretches Sc–O"}, {"frequency_cm-1": 558, "symmetry": "Ag", "relative_intensity": null, "raman_active": true, "kinetic_energy": "O 91%", "motion": "stretches Sc–O"}, {"frequency_cm-1": 560, "symmetry": "Bu (⊥ b)", "relative_intensity": 16, "raman_active": false, "kinetic_energy": "O 90%", "motion": "stretches Sc–O"}, {"frequency_cm-1": 567, "symmetry": "Bg", "relative_intensity": null, "raman_active": true, "kinetic_energy": "O 99%", "motion": "stretches Sc–O"}]}, "ground_state": {"method": "r²SCAN", "program": "dft", "energy_above_hull_meV_per_atom": 5, "magnetic_order": "none"}, "notes_on_the_results": {"notes": ["The Born charges, as means over directions and each element's atoms, are 3.84 for Y, 3.90 for Sc, −2.74 for O and −2.27 for Se. A line's dipole needn't follow from the mean Born charges, since their principal values run from −3.19 to −2.09 for O."]}, "run_times": {"this_property": ["r²SCAN DFPT Γ-point phonons, permittivity and Born charges with their ground state (10 atoms, 54 k-points, further k-points of its own for the field's response): 26 s on 16 vCPUs (AMD EPYC)."]}}